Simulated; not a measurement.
{"formula": "Cs2Ce2CrSe6", "space_group": "C2/m", "property": "relaxed structure and formation energy", "method": {"name": "r²SCAN+rVV10", "program": "dft", "known_error": "On compounds with a large volume per atom in our tests, it missed measured formation enthalpies by 0.06 eV per atom and volumes by 1.7% on average. Its competing phases and elements may have used any of our builds. Put on one zero, their energies agreed within 0.13 meV per atom in nine of ten, but about one magnetic run in fifty ended in another state."}, "notes": ["A learned potential took the relaxation's first steps, and DFT finished it. No distortion of lower symmetry was looked for, except any that an order of spins or orbitals brings, so the crystal may be unstable against one.", "The hull is built from a list of measured and predicted phases of these elements, in the same method. Most of those were relaxed by a learned potential and then loosely by DFT, which in a few left the potential's cell as it was.", "In our tests the cohesive energies of 22 transition metals missed by 0.4 eV per atom on average, and a compound carries its elements' errors in proportion.", "The states at the Fermi level are averaged over about 0.1 eV.", "A label such as Se1 counts that element's sites, in the structure's order.", "The formation energy is relative to bcc Cs, fcc Ce, antiferromagnetic bcc Cr and trigonal Se.", "Our list of phases has no other structure of this formula, so none was compared.", "r²SCAN leaves the 4f electron of trivalent Ce at the Fermi level, which can make an insulator a metal. A partly filled 4f shell has several states in r²SCAN, and a calculation can end in one that is up to 0.1 eV per atom above the lowest.", "Without a U, r²SCAN+rVV10 can turn an insulating sulfide or selenide with moments into a metal, as r²SCAN did GaV₄S₈ in our tests, though most such metals had no gap in HSE06 either.", "r²SCAN+rVV10 can give a metal moments that are too large, or that the real one lacks, and can choose the wrong order.", "The moment on Ce is the spin alone, without the orbital moment, which opposes the spin and is usually larger."], "caution": "Some of these results are doubtful; see the notes after them.", "structure": {"cell": {"a": 7.13, "b": 12.173, "c": 8.812, "beta": 106.58}, "sites": [["Cs", "4g", 0, 0.1738, 0], ["Ce", "4h", 0, 0.3327, 0.5], ["Cr", "2c", 0, 0, 0.5], ["Se", "4i", 0.2386, 0, 0.3225], ["Se", "8j", 0.2171, 0.1509, 0.6803]], "relaxed_in": "r²SCAN+rVV10", "before_relaxation": {"source": "a calculated one from the Alexandria database", "space_group": "C2/m", "cell": {"a": 7.207, "b": 12.28, "c": 8.896, "beta": 106.44}, "sites": [["Cs", "4g", 0, 0.1727, 0], ["Ce", "4h", 0, 0.3327, 0.5], ["Cr", "2c", 0, 0, 0.5], ["Se", "4i", 0.2385, 0, 0.3248], ["Se", "8j", 0.2156, 0.151, 0.6778]]}}, "values": {"formation_energy_eV_per_atom": -1.605, "energy_above_hull_meV_per_atom": 82, "cohesive_energy_eV_per_atom": 4.35, "band_gap_eV": 0.0, "states_at_fermi_level_per_eV_per_atom": 0.96, "unenhanced_sommerfeld_coefficient_mJ_per_K2_per_mol_of_atoms": 2.27, "density_g_per_cm3": 4.86, "volume_Å3_per_atom": 33.32, "magnetic_order": "ferromagnetic", "kind_of_order_is_decided_in_this_method": false, "net_moment_μB_per_formula_unit": 4.0, "dimensions_of_bonding": 3, "is_polar": false, "nearest_neighbours_Å": {"Cr–Se": 2.62, "Ce–Se": 2.9, "Cs–Se": 3.56}, "neighbours": {"Cs": "6 Se (2 at 3.56, 2 at 3.59 and 2 at 3.65 Å)", "Ce": "6 Se (4 at 2.90 and 2 at 2.91 Å) [CeSe₆ octahedron, angles 79 to 96°]", "Cr": "6 Se (2 at 2.62 and 4 at 2.63 Å) [CrSe₆ octahedron]", "Se1": "1 Cr at 2.62 Å, 2 Ce at 2.90 Å and 2 Cs at 3.56 Å", "Se2": "1 Cr at 2.63 Å, 2 Ce at 2.90 and 2.91 Å and 2 Cs at 3.59 and 3.65 Å"}, "lowest_mixture_of_other_formulas": [{"formula": "CsCeSe2", "space_group": "R-3m", "share_of_atoms": 0.582, "formation_energy_eV_per_atom": -2.023, "structure_is_by_analogy": true}, {"formula": "CsCr5Se8", "space_group": "C2/m", "share_of_atoms": 0.255, "formation_energy_eV_per_atom": -0.973, "structure_is_from": "the Materials Project"}, {"formula": "CsCe2Se6", "space_group": "Immm", "share_of_atoms": 0.164, "formation_energy_eV_per_atom": -1.599, "structure_is_by_analogy": true}], "energy_above_that_mixture_meV_per_atom": 82}, "notes_on_the_results": {"notes": ["Through its 6 Se, Ce shares edges with 3 Ce and 3 Cr. Through its 6 Se, Cr shares edges with 6 Ce. That count leaves out Cs.", "The magnetic order is undecided, since the lowest states are too close to rank with confidence.", "Any gap is under 0.05 eV. Its Fermi level lies less than 0.1 eV above a gap of about 0.8 eV, with 1 electron between them for every 11 atoms, and less than 0.1 eV below a gap of about 0.6 eV, with 1 hole between them for every 11 atoms."]}, "run_times": {"relaxation_and_ground_state": ["The learned potential PET-OMat, first guess at the structure, which DFT may not use (11 atoms): 6 s on 4 vCPUs (AMD EPYC).", "r²SCAN+rVV10 single point (11 atoms, 24 k-points, spin-polarised): 3.1 min on 4 vCPUs (Intel Xeon).", "r²SCAN+rVV10 single point, 14 runs (spin-polarised): from 20 s (11 atoms, 100 k-points, light settings) to 8.5 min (22 atoms, 50 k-points, light settings) on 16 vCPUs, summing to 33 min.", "r²SCAN+rVV10 relaxation (11 atoms, 108 k-points, spin-polarised, 6 steps): 1.9 min on 16 vCPUs (AMD EPYC).", "r²SCAN+rVV10 single point, 6 runs (light settings): from 8 s (11 atoms, 100 k-points) to 75 s (44 atoms, 25 k-points, spin-polarised) on 16 vCPUs, summing to 4.2 min.", "r²SCAN+rVV10 single point with band energies, 2 runs (11 atoms, 294 k-points, spin-polarised): 89 s (bands at 190 k-points) and 3.8 min (bands at 11 k-points) on 16 vCPUs.", "Together these used 12 vCPU-hours."]}}